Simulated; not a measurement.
{"title": "Electromigration barriers: the Lu adatom on LuSi(010)", "crystal": {"formula": "LuSi", "structure": "CrB type", "space group": "Cmcm (63)", "r²SCAN conventional cell's edges in Å, and its angles": [4.135, 10.232, 3.748, 90.0, 90.0, 90.0]}, "face": "An ideal cut, bare and relaxed, with no search for a reconstruction or segregation. It has Lu outermost. Of this plane's 4 ideal cuts it's the lowest in r²SCAN, at the exact composition. Of the 5 densest lattice planes that were compared, this has the lowest r²SCAN surface energy, as the mean of a cut's two sides. Those cuts are all between whole layers. A face with only part of its top layer wasn't among them, and can be lower.", "method": "Plane-wave PAW DFT, in a periodic slab of 64 atoms, 7.8 Å thick, with its lowest layers held, about 15 Å of vacuum and a dipole correction, at the perfect crystal's lattice at 0 K, with no spin–orbit coupling or zero-point energy. The learned potential PET-MAD proposed the starting structures, and gives none of the values. Structures and vibrations are r²SCAN's, without spin, with 0.25 eV of Gaussian smearing and k-points about 0.21 Å⁻¹ apart. Energies are single points on an interpolated mesh that is twice as fine, extrapolated from 0.15 eV of smearing to none, each with a search for lower electronic and magnetic states at 0.28 Å⁻¹. PBEsol and RPBE take those structures, scaled to their own volumes of the crystal. The smooth cutoff's middle is 360 eV in r²SCAN and 360 eV in the others.", "lab_check": "This method missed its lab check. The main method differed from 11 measured barriers of a metal's own adatom, on faces of Al, Cu, Ir, Rh and W, by 22% on average (9 too high), and gave no value for 1 more. Our limit for passing is 20%. Vacancies, formation energies and compounds' faces are unchecked.", "our_tests": "In r²SCAN, on pure metals, larger slabs moved 47 defects' easiest barriers on average by 5% of their mean size (0.29 eV at most, and 8 by over 10%), their formation energies by 10% (0.22 eV, and 22), and 39 activation energies by 4% (0.28 eV, and 7). Denser k-points moved barriers and activation energies by under 1% on average, and δD's prefactor by up to twofold. Compounds' faces weren't tested so. A search can miss a lower form or route. ", "about": "As this defect travels it carries 1 Lu atom with it. A migration barrier is the highest saddle of the lowest route found on which the defect advances without end, over the lowest form that has the same atoms, which needn't lie on that route. How much it carries depends on its number too, so the activation energy adds its formation energy, with atoms taken from or given to the bulk. That is an effective energy at 300 °C, with the chemical potentials that the bulk's single defects set at the exact composition. δD is its number per area in equilibrium, with its vibrations' entropy, times its diffusion coefficient and an atom's volume, on a terrace with no steps or thermal expansion. Neither δD nor the activation energy is given where it forms for under 0.15 eV in this slab, since a face with so cheap a defect wouldn't stay as it was cut. Rates are from classical harmonic transition-state theory, with the forms in equilibrium with each other, and are poor for barriers under about 0.15 eV. All methods use r²SCAN's vibrations of all the free atoms, in which any mode under 0.4 THz counts as that, but for a saddle's unstable one. Diffusion is that of a walk on the listed hops. A hop with no prefactor of its own takes that of r²SCAN's limiting one, and a form with no vibrations of its own takes the entropy of r²SCAN's lowest. The walk's count of parallel paths can be threefold off. The temperatures stand for a working chip, an accelerated test and the hottest step in making its wiring, at zero pressure. The current's force isn't calculated here. Lengths are in Å, volumes in Å³, charges in e and moments in μB. Bader charges are rough, and are left out where the program found their basins unstable.", "search": {"about": "The potential tried the extra atom's hops, alone and in exchange with a neighbour. The defect could have at most two further misplaced atoms or empty sites, within about 5 Å, and no deeper than 1.6 Å. That width left out its displaced neighbours. It sought no saddle over 7 eV. r²SCAN screened the likely hops by single points, and refined the lowest routes by climbing-image elastic bands.", "on the potential": {"forms": 5, "elastic bands": 26}, "in r²SCAN": {"single points": 8, "relaxations": 2, "elastic bands": 2}}, "supercell": [[7.4968, -8.2702, 0.0], [7.4968, 8.2702, 0.0], [0.0, 0.0, 23.0]], "top layers of the clean face, in r²SCAN": {"Si": {"mean Bader charge": -1.41}, "Lu": {"mean Bader charge": 1.45}}, "forms, with energies over each method's lowest": [{"form": 1, "energy, eV": {"r²SCAN": 0.0, "PBEsol": 0.0, "RPBE": 0.0}, "in r²SCAN": {"parts": [{"part": "Lu adatom", "height over the top": 2.2, "straight beneath": "Si, 2.7 down", "neighbours": {"Si": "1 at 2.74", "Lu": "4 at 3.48"}, "Bader charge": 0.14}], "structure": {"elements, in order": "Si8Lu8Si24Lu25", "positions": [[2.8113, 0.0, 7.1314], [6.5597, -4.1351, 7.1314], [6.5597, 0.0, 7.1314], [6.5597, 4.1351, 7.1314], [10.3081, -4.1351, 7.1314], [10.3081, 0.0, 7.1314], [10.3081, 4.1351, 7.1314], [14.0565, 0.0, 7.1314], [8.4339, -6.2027, 6.5], [4.6855, -2.0676, 6.5], [4.6855, 2.0676, 6.5], [12.1823, -2.0676, 6.5], [8.4339, -2.0676, 6.5], [8.4339, 2.0676, 6.5], [8.4339, 6.2027, 6.5], [12.1823, 2.0676, 6.5], [0.9371, -0.0009, 8.7203], [2.7993, 2.0676, 12.2047], [8.434, -6.2028, 13.8089], [4.6849, -4.1348, 8.727], [6.5571, -2.0637, 12.2254], [4.6856, -2.0678, 13.8723], [4.6861, -0.0004, 8.7271], [6.547, 2.0675, 12.2086], [4.6829, 2.0676, 13.8581], [4.6861, 4.1355, 8.7271], [6.5571, 6.1988, 12.2253], [12.1824, -2.0676, 13.8722], [8.434, -4.1342, 8.7202], [10.3109, -2.0637, 12.2254], [8.434, -2.0463, 13.8381], [8.4339, -0.0033, 8.7206], [10.3209, 2.0676, 12.2086], [8.434, 2.0675, 13.8567], [8.4339, 4.1385, 8.7205], [2.8141, -2.0715, 12.2253], [8.4339, 6.1815, 13.8382], [12.1817, -0.0004, 8.7271], [6.5719, -6.2026, 12.2047], [12.1851, 2.0676, 13.8582], [2.8117, 2.0675, 9.3297], [0.9372, -0.0101, 11.5873], [2.7613, 0.0122, 14.4158], [6.5579, -2.0674, 9.3358], [4.6911, -4.1342, 11.6001], [6.6102, -4.1474, 14.4162], [6.5674, 2.0676, 9.3267], [4.6801, -0.001, 11.6002], [6.5561, 0.0115, 14.3541], [6.5579, 6.2025, 9.3358], [4.6801, 4.1361, 11.6002], [6.5561, 4.1235, 14.354], [10.3099, -2.0674, 9.3358], [8.434, -4.125, 11.5873], [10.258, -4.1473, 14.4159], [10.3004, 2.0676, 9.3267], [8.434, 0.0067, 11.5795], [10.3119, 0.0115, 14.3541], [2.8131, -2.0677, 9.3358], [8.4339, 4.1284, 11.5795], [10.3118, 4.1235, 14.3541], [6.5593, -6.2026, 9.3298], [12.1879, -0.0009, 11.6002], [14.1067, 0.0123, 14.416], [0.9375, 2.0676, 16.5518]]}}}], "hops, with energies likewise": [{"hop": 1, "from form": 1, "to form": 1, "moves": ["Lu goes 3.75 Å"], "saddle, eV": {"r²SCAN": 0.5, "PBEsol": 0.5, "RPBE": 0.48}, "r²SCAN Vineyard prefactor from form 1, THz": 2.8}, {"hop": 2, "from form": 1, "to form": 1, "moves": ["Lu goes 4.14 Å"], "saddle, eV": {"r²SCAN": 1.04, "PBEsol": 0.96, "RPBE": 0.92}, "r²SCAN Vineyard prefactor from form 1, THz": 6.6}], "directions": {"along [001]": {"the hops in one period of r²SCAN's route, each in some orientation and sense": [1], "limiting hop": {"r²SCAN": 1, "PBEsol": 1, "RPBE": 1}, "migration barrier, eV": {"r²SCAN": 0.5, "PBEsol": 0.5, "RPBE": 0.48, "spread": "0.02 eV, or 4% of their mean size"}, "activation energy, with its formation, eV": {"r²SCAN": 2.88, "PBEsol": 3.0, "RPBE": 2.66, "spread": "0.34 eV, or 12% of their mean size"}, "rates": {"r²SCAN unstable mode, i THz": 0.7, "r²SCAN Vineyard prefactor from form 1, in the fixed cell, THz": 2.8, "log10 of the passages over one such saddle each way, per second, over the number of defects in the lowest form": {"100 °C": {"r²SCAN": 5.8, "PBEsol": 5.7, "RPBE": 5.9, "spread": 0.2}, "300 °C": {"r²SCAN": 8.1, "PBEsol": 8.0, "RPBE": 8.2, "spread": 0.2}, "400 °C": {"r²SCAN": 8.7, "PBEsol": 8.7, "RPBE": 8.8, "spread": 0.1}}}, "log10 of the defect's own diffusion coefficient at 300 °C, in cm²/s": {"r²SCAN": -6.8, "PBEsol": -6.8, "RPBE": -6.6}, "log10 of δD, in cm³/s": {"100 °C": {"r²SCAN": -48.2, "PBEsol": -49.8, "RPBE": -45.3, "spread": 4.5}, "300 °C": {"r²SCAN": -34.6, "PBEsol": -35.6, "RPBE": -32.7, "spread": 2.9}, "400 °C": {"r²SCAN": -30.9, "PBEsol": -31.7, "RPBE": -29.3, "spread": 2.4}}, "limiting saddle, in r²SCAN": {"moving atoms": [{"element": "Lu", "off the straight line": 0.02, "neighbours": {"Lu": "2 at 3.10", "Si": "2 at 3.12"}, "Bader charge": 0.24, "moment": 0.5}], "structure": {"elements, in order": "Si8Lu8Si24Lu25", "positions": [[2.8113, 0.0, 7.1314], [6.5597, -4.1351, 7.1314], [6.5597, 0.0, 7.1314], [6.5597, 4.1351, 7.1314], [10.3081, -4.1351, 7.1314], [10.3081, 0.0, 7.1314], [10.3081, 4.1351, 7.1314], [14.0565, 0.0, 7.1314], [8.4339, -6.2027, 6.5], [4.6855, -2.0676, 6.5], [4.6855, 2.0676, 6.5], [12.1823, -2.0676, 6.5], [8.4339, -2.0676, 6.5], [8.4339, 2.0676, 6.5], [8.4339, 6.2027, 6.5], [12.1823, 2.0676, 6.5], [0.9383, -0.0037, 8.7248], [2.8114, 2.0676, 12.207], [8.5157, -6.2027, 13.9853], [4.6868, -4.1367, 8.7221], [6.5598, -2.0675, 12.198], [4.7078, -2.1176, 13.8184], [4.6843, -0.0037, 8.7248], [6.5104, 2.0676, 12.2724], [4.6039, 2.0676, 13.9852], [4.6843, 4.1388, 8.7248], [6.5598, 6.2027, 12.198], [12.2045, -2.0175, 13.8184], [8.4351, -4.1315, 8.7248], [10.3082, -2.0229, 12.1878], [8.4118, -2.0175, 13.8184], [8.4326, 0.0015, 8.7221], [10.3081, 2.0676, 12.2172], [8.4131, 2.0676, 13.8821], [8.4326, 4.1336, 8.7221], [2.8114, -2.1122, 12.1877], [8.4118, 6.1527, 13.8184], [12.1836, 0.0015, 8.7221], [6.6091, -6.2027, 12.2725], [12.2032, 2.0676, 13.8821], [2.8113, 2.0676, 9.3293], [0.9499, -0.0052, 11.5991], [2.8114, -0.1074, 14.3289], [6.5597, -2.0676, 9.3312], [4.7095, -4.1627, 11.587], [6.6209, -4.1382, 14.3867], [6.5562, 2.0676, 9.3443], [4.6729, -0.0053, 11.5991], [6.4986, 0.0032, 14.3866], [6.5597, 6.2027, 9.3312], [4.6729, 4.1404, 11.5991], [6.4986, 4.132, 14.3866], [10.3081, -2.061, 9.325], [8.4467, -4.1298, 11.5991], [10.3082, -4.0277, 14.3289], [10.3081, 2.0676, 9.329], [8.41, 0.0276, 11.587], [10.3082, 0.017, 14.3454], [2.8113, -2.0741, 9.325], [8.41, 4.1076, 11.587], [10.3081, 4.1182, 14.3454], [6.5632, -6.2027, 9.3443], [12.2063, 0.0276, 11.587], [14.1177, 0.0032, 14.3867], [2.8115, 2.0676, 16.5329]]}}}, "across [001]": {"the hops in one period of r²SCAN's route, each in some orientation and sense": [2], "limiting hop": {"r²SCAN": 2, "PBEsol": 2, "RPBE": 2}, "migration barrier, eV": {"r²SCAN": 1.04, "PBEsol": 0.96, "RPBE": 0.92, "spread": "0.12 eV, or 12% of their mean size"}, "activation energy, with its formation, eV": {"r²SCAN": 3.42, "PBEsol": 3.46, "RPBE": 3.1, "spread": "0.35 eV, or 11% of their mean size"}, "rates": {"r²SCAN unstable mode, i THz": 0.4, "r²SCAN Vineyard prefactor from form 1, in the fixed cell, THz": 6.6, "log10 of the passages over one such saddle each way, per second, over the number of defects in the lowest form": {"100 °C": {"r²SCAN": -1.3, "PBEsol": -0.1, "RPBE": 0.3, "spread": 1.6}, "300 °C": {"r²SCAN": 3.6, "PBEsol": 4.4, "RPBE": 4.7, "spread": 1.1}, "400 °C": {"r²SCAN": 5.0, "PBEsol": 5.7, "RPBE": 5.9, "spread": 0.9}}}, "log10 of the defect's own diffusion coefficient at 300 °C, in cm²/s": {"r²SCAN": -11.1, "PBEsol": -10.4, "RPBE": -10.1}, "log10 of δD, in cm³/s": {"100 °C": {"r²SCAN": -55.1, "PBEsol": -55.5, "RPBE": -50.8, "spread": 4.7}, "300 °C": {"r²SCAN": -39.0, "PBEsol": -39.2, "RPBE": -36.2, "spread": 3.0}, "400 °C": {"r²SCAN": -34.5, "PBEsol": -34.7, "RPBE": -32.1, "spread": 2.6}}, "limiting saddle, in r²SCAN": {"moving atoms": [{"element": "Lu", "off the straight line": 0.06, "neighbours": {"Si": "1 at 2.96, 1 at 3.12", "Lu": "2 at 3.00"}, "Bader charge": 0.35, "moment": 0.36}], "structure": {"elements, in order": "Si8Lu8Si24Lu25", "positions": [[2.8113, 0.0, 7.1314], [6.5597, -4.1351, 7.1314], [6.5597, 0.0, 7.1314], [6.5597, 4.1351, 7.1314], [10.3081, -4.1351, 7.1314], [10.3081, 0.0, 7.1314], [10.3081, 4.1351, 7.1314], [14.0565, 0.0, 7.1314], [8.4339, -6.2027, 6.5], [4.6855, -2.0676, 6.5], [4.6855, 2.0676, 6.5], [12.1823, -2.0676, 6.5], [8.4339, -2.0676, 6.5], [8.4339, 2.0676, 6.5], [8.4339, 6.2027, 6.5], [12.1823, 2.0676, 6.5], [0.9371, 0.0114, 8.7298], [2.8216, 2.0852, 12.2383], [8.4338, -6.1109, 14.1331], [4.68, -4.1348, 8.7169], [6.554, -2.0872, 12.2503], [4.6048, -2.0374, 13.8148], [4.6858, -0.0002, 8.7192], [6.5876, 2.0386, 12.1918], [4.7682, 2.0356, 13.813], [4.691, 4.1355, 8.7169], [6.5883, 6.233, 12.1957], [12.2628, -2.0374, 13.8149], [8.4339, -4.1356, 8.7409], [10.3136, -2.0873, 12.2503], [8.4339, -2.1832, 14.2146], [8.4339, -0.0112, 8.7285], [10.28, 2.0386, 12.1918], [8.4338, 2.0221, 13.8462], [8.4339, 4.1356, 8.7205], [2.7825, -2.0372, 12.1956], [8.4338, 6.2484, 13.8527], [12.1819, -0.0002, 8.7192], [6.5493, -6.185, 12.2383], [12.0994, 2.0356, 13.813], [2.8137, 2.0743, 9.3438], [0.937, 0.0542, 11.6027], [2.8066, 0.0593, 14.372], [6.5592, -2.075, 9.3469], [4.6335, -4.1327, 11.5602], [6.3502, -4.1381, 14.3306], [6.5759, 2.0597, 9.322], [4.6874, -0.0025, 11.5748], [6.569, -0.0604, 14.3693], [6.5763, 6.211, 9.3231], [4.7374, 4.1376, 11.5602], [6.6029, 4.1344, 14.33], [10.3085, -2.075, 9.3469], [8.4338, -4.135, 11.6441], [10.5174, -4.1381, 14.3307], [10.2919, 2.0597, 9.322], [8.4338, -0.0527, 11.5988], [10.2986, -0.0604, 14.3693], [2.7946, -2.0592, 9.3231], [8.4338, 4.1362, 11.5796], [10.2648, 4.1345, 14.33], [6.5573, -6.1959, 9.3438], [12.1803, -0.0025, 11.5748], [14.061, 0.0593, 14.372], [0.9369, 3.946, 16.4877]]}}}}, "for reference, copper's adatom on (111), calculated alike": {"migration barrier, eV": {"r²SCAN": 0.05, "PBEsol": 0.05, "RPBE": 0.05}, "activation energy, with its formation, eV": {"r²SCAN": 0.94, "PBEsol": 0.99, "RPBE": 0.75}}, "doubts": ["Some of these results are doubtful; see the notes after them."], "notes_on_the_results": {"doubts": ["The search found other magnetic states, lower by up to 0.27 eV in r²SCAN, 0.03 eV in PBEsol and 0.10 eV in RPBE. Their energies are used, but their structures weren't relaxed again. r²SCAN tends to overstate metals' magnetism.", "In r²SCAN the Si adatom on (010) forms for under 0.15 eV, so in equilibrium this face wouldn't stay as it was cut."]}, "run_times": ["r²SCAN relaxation of the crystal, and its stresses in each functional, in the DFT code (4 atoms): 109 s on 16 vCPUs (AMD EPYC).", "r²SCAN relaxation of the clean face in the DFT code (8 atoms): 22 s on 16 vCPUs (Intel Xeon).", "r²SCAN relaxation (64 atoms): 24 s on 16 vCPUs (AMD EPYC).", "r²SCAN single point, with a search for lower electronic states, in the DFT code (64 atoms): 575 s on 16 vCPUs (Intel Xeon).", "PBEsol single point, with a search for lower electronic states, in the DFT code (64 atoms): 187 s on 16 vCPUs (Intel Xeon).", "RPBE single point, with a search for lower electronic states, in the DFT code (64 atoms): 202 s on 16 vCPUs (Intel Xeon).", "r²SCAN vibrations in the DFT code (64 atoms): 426 s on 16 vCPUs (AMD EPYC).", "search for forms and paths on a learned potential (65 atoms): 206 s on 16 vCPUs (AMD EPYC).", "r²SCAN single points on proposed structures in the DFT code, 2 runs (65 atoms): 23 to 26 s each on one H100.", "r²SCAN relaxation, 2 runs (65 atoms): 13 to 26 s each on one H100.", "r²SCAN climbing-image elastic band in the DFT code, 2 runs (65 atoms): 1,390 to 1,583 s each on 16 vCPUs (Intel Xeon).", "r²SCAN single point, with a search for lower electronic states, in the DFT code, 3 runs (65 atoms): 39 to 43 s each on one H100.", "PBEsol single point, with a search for lower electronic states, in the DFT code, 3 runs (65 atoms): 19 to 29 s each on one H100.", "RPBE single point, with a search for lower electronic states, in the DFT code, 3 runs (65 atoms): 27 to 35 s each on one H100.", "r²SCAN vibrations, for some of the atoms, in the DFT code, 6 runs (65 atoms): 62 to 116 s each on one H100."]}